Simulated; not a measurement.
{"formula": "C6H8Be2F6N4", "space_group": "C2/c", "property": "band gap under pressure", "method": {"name": "r²SCAN+rVV10, from cells of slightly less and more volume with the shape and atoms relaxed, at 0 K", "program": "dft", "known_error": "In our tests of r²SCAN on nine mostly stiff crystals without moments, the gap's dE/d ln V was on average 1.0 eV from the measured one and its dE/dP 7 meV per GPa, though a soft crystal's error per GPa can be many times that."}, "notes": ["Its molecules, chains or layers are only weakly bound to one another, so the modulus, and any slope per GPa, is rough.", "The remaining notes are on the crystal's structure and ground state.", "The gap in r²SCAN+rVV10 is typically 20 to 30% too narrow, by our tests."], "caution": "Some of these results are doubtful; see the notes after them.", "values": {"gap_slope_with_pressure_meV_per_GPa": -10.6, "gap_slope_with_log_volume_eV": 0.27, "least_direct_gap_slope_with_log_volume_eV": 0.44, "hydrostatic_bulk_modulus_GPa": 25.6}, "structure": {"cell": {"a": 14.487, "b": 4.543, "c": 14.111, "beta": 101.46}, "sites": [["Be", "8f", 0.2112, 0.1207, 0.2902], ["C", "8f", -0.0031, 0.2442, 0.8878], ["C", "8f", 0.0252, 0.1096, 0.9781], ["C", "8f", 0.1123, 0.2355, 0.0179], ["N", "8f", 0.0637, 0.4344, 0.8762], ["N", "8f", 0.133, 0.4283, 0.9543], ["H", "8f", 0.0655, 0.2134, 0.6674], ["H", "8f", 0.0715, 0.4227, 0.3197], ["H", "8f", 0.1591, 0.2023, 0.0865], ["H", "8f", 0.1887, 0.4285, 0.4566], ["F", "8f", 0.1094, 0.2132, 0.2503], ["F", "8f", 0.2219, 0.2188, 0.7701], ["F", "8f", 0.2431, 0.1841, 0.3972]], "relaxed_in": "r²SCAN+rVV10", "starting_structure": "a measured one from the Crystallography Open Database"}, "ground_state": {"method": "r²SCAN+rVV10", "program": "dft", "energy_above_hull_meV_per_atom": 178, "band_gap_eV": 3.92, "magnetic_order": "none"}, "notes_on_the_results": {"notes": ["With 2% less and more volume (steps of 0.02 in ln V), and the shape and atoms relaxed, the pressure changes by +0.54 and −0.48 GPa, which is a bulk modulus of 25.6 GPa. Each 1% of volume changes a by 0.24%, b by 0.28% and c by 0.48%, and the angles too.", "The r²SCAN+rVV10 gap changes by −4 meV when squeezed and by +7 meV when stretched, so dE/d ln V is 0.27 eV and dE/dP is −10.6 meV per GPa.", "The least direct gap changes by −11 meV when squeezed and by +6 meV when stretched, so its dE/d ln V is 0.44 eV and its dE/dP is −17.2 meV per GPa. The two sides differ, so that slope is rough.", "A slope of under 1 eV in the volume is within the method's error, so even its sign is unsure.", "The remaining notes are on the crystal's structure and ground state.", "Its volume ends 5% smaller than in the measured structure from which it began. The calculation leaves out thermal and zero-point expansion."]}, "run_times": {"this_property": ["r²SCAN+rVV10 relaxation in a fixed cell, 7 runs (52 atoms, 80 k-points): from 17 s (1 step) to 56 s (8 steps) on 16 vCPUs, summing to 4.4 min.", "r²SCAN+rVV10 single point with band energies, 3 runs (52 atoms): from 11 s to 16 s (both of those: 25 k-points, bands at 33 k-points) on 16 vCPUs (AMD EPYC), summing to 40 s.", "Together these used 81 vCPU-minutes."]}}